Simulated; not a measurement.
{"material": "amorphous Sb₃₁Se₆₉", "family": "infrared chalcogenide glasses", "design": {"base": "Se", "second": "Sb", "second_percent": 31, "third": null, "third_percent": 0, "fourth": null, "fourth_percent": 0}, "nominal_atomic_percent": {"Sb": 31.0, "Se": 69.0}, "method": "One cell of this glass, which learned potentials quenched from the melt and DFT then relaxed. One cell's values scatter about the glass's. The melts were cooled under a load, which was chosen to bring six trial glasses near their measured densities. So fast a quench leaves more disorder than a real glass has, and the composition may really crystallise or unmix. VASP then calculated the cells in r²SCAN+rVV10 at one k-point, without spin. A cell counts as relaxed if no force is over 0.15 eV/Å. A learned potential proposes how the ions follow a strain or a field, and directions in which it slides are pinned. That can leave one cell's modulus a fifth too high. The moduli are Voigt's averages, an upper bound. Neighbours are counted within 0.4 Å of the sum of their covalent radii but not across four-membered rings, and their means are over the atoms. The mean bond length averages each kind of bond's median. The formation energy is from the elements' crystals and molecules, whose runs had their own cutoff and k-meshes, with no correction. The electrons' responses are plain r²SCAN's. The spectrum is of independent electrons on a finer mesh, with the empty bands raised by HSE06's shift. Tauc's line is fitted where α is 100,000 to 400,000 per cm. The index is at 1550 nm, from that spectrum alone. The index leaves out the defects' absorption, below the Tauc gap or under 0.25 eV in r²SCAN. A nearly gapless cell's index can be a fifth from the others'.", "check_against_measurements": {"summary": "Against measurements on chalcogenide films and glasses, this method's mean error, and its root-mean-square error in a change, were: density 3% low and 4% (32 cases, and 1 with no value); Young's modulus 14% low and 20% (32 cases); index 7% high and 11% (18 cases); dielectric constant κ 4% high and 24% (8 cases, and 2 with no value); Tauc gap 22% low and 29% (27 cases). Over amorphous materials of all sorts, they were 1% high and 2% for 50 bond lengths, and 1% high and 13% for 53 coordination numbers. Between like materials the Tauc gap did no better than predicting no change. There were too few cases to judge dielectric constant κ. No formation energy or thermal conductivity was compared.", "properties": {"density": {"bar": "met", "least_change_taken_as_resolved": "10%"}, "Young's modulus": {"bar": "missed, with an error in a change of 20%, against a bar of 13% and 44% for predicting no change", "least_change_taken_as_resolved": "22%"}, "refractive index": {"bar": "missed, with an error in a change of 11%, against a bar of 3.5% and 22% for predicting no change", "least_change_taken_as_resolved": "13%"}, "mean bond length": {"bar": "missed, with an error in a change of 2.7% among films, against a bar of 2% and 22% for predicting no change", "least_change_taken_as_resolved": "4%"}, "mean coordination number": {"bar": "missed, with an error in a change of 13% (15% among films), against a bar of 10% and 69% for predicting no change", "least_change_taken_as_resolved": "17%"}}, "failed": {"Tauc gap, between like materials": "an error in a change of 29%, against a bar of 9% and 24% for predicting no change"}}, "atoms_in_the_cell": {"Sb": 32, "Se": 71}, "density_g_per_cm3": 5.059, "youngs_modulus_gpa": 18.319, "mean_bond_length_angstrom": 2.615, "formation_energy_ev_per_atom": -0.121, "bulk_modulus_gpa": 15.393, "shear_modulus_gpa": 7.037, "failures": [], "structure_from_the_learned_potential": {"cubic_cell_side_angstrom": 14.448, "positions_angstrom": {"Sb": [[12.331, 0.27, 6.906], [9.213, 6.902, 3.519], [4.56, 2.454, 6.85], [9.488, 8.345, 10.612], [8.039, 10.559, 0.515], [3.512, 14.189, 3.015], [11.528, 9.899, 13.778], [3.689, 12.766, 9.982], [3.671, 5.617, 9.547], [1.811, 14.382, 6.812], [0.636, 5.117, 5.947], [1.626, 5.418, 13.809], [8.552, 1.481, 6.515], [7.459, 13.581, 10.555], [12.435, 3.088, 13.837], [11.08, 10.462, 3.045], [13.604, 8.402, 5.427], [12.159, 4.083, 3.503], [7.118, 3.874, 9.571], [4.547, 7.875, 0.9], [4.372, 3.783, 2.309], [14.002, 7.429, 9.271], [0.038, 9.147, 1.548], [14.305, 0.554, 10.415], [0.86, 2.549, 2.859], [8.387, 5.094, 12.926], [2.433, 8.911, 12.239], [9.989, 13.696, 3.847], [5.589, 6.528, 4.227], [10.599, 2.079, 9.935], [14.222, 0.023, 14.051], [10.871, 10.22, 7.596]], "Se": [[1.659, 4.077, 8.797], [1.766, 12.664, 11.824], [4.87, 8.858, 3.318], [8.124, 2.696, 11.94], [13.775, 11.24, 0.245], [1.923, 11.767, 7.02], [6.507, 3.205, 5.09], [12.44, 14.123, 12.167], [2.808, 2.387, 0.856], [0.812, 10.655, 11.13], [0.955, 0.002, 3.379], [2.554, 6.363, 1.682], [4.847, 10.498, 11.326], [14.29, 10.416, 3.831], [9.599, 3.798, 8.271], [8.595, 3.235, 1.678], [7.67, 7.218, 5.587], [7.459, 10.847, 7.317], [7.321, 0.595, 14.042], [3.838, 11.205, 5.78], [11.809, 12.614, 5.421], [3.254, 11.629, 3.555], [2.743, 0.786, 9.095], [10.269, 11.931, 11.506], [6.379, 12.661, 8.295], [0.459, 2.263, 12.838], [7.832, 13.649, 5.25], [8.462, 10.025, 3.04], [11.832, 8.369, 1.528], [5.178, 14.151, 11.624], [2.91, 9.849, 0.164], [11.599, 10.448, 10.254], [13.015, 2.513, 9.105], [10.762, 4.857, 11.702], [2.854, 3.494, 4.424], [10.275, 11.922, 0.46], [10.08, 14.373, 8.293], [4.144, 6.649, 12.559], [10.887, 8.793, 5.086], [12.717, 1.27, 1.356], [2.944, 13.168, 0.617], [10.306, 5.003, 5.035], [5.042, 12.092, 0.382], [1.984, 7.898, 8.222], [10.06, 7.78, 8.138], [10.432, 4.598, 1.024], [6.441, 1.459, 8.473], [4.51, 3.415, 11.028], [0.297, 7.559, 12.997], [11.571, 7.046, 11.629], [13.485, 9.95, 7.605], [7.947, 11.225, 11.548], [7.536, 6.475, 10.836], [6.564, 13.546, 1.369], [14.008, 6.08, 3.663], [0.647, 5.3, 10.569], [13.741, 2.865, 5.407], [12.991, 6.028, 7.363], [13.728, 13.176, 8.516], [4.735, 9.302, 9.288], [13.603, 5.09, 0.493], [10.509, 1.659, 4.545], [9.276, 1.135, 0.741], [5.196, 4.526, 13.004], [6.899, 8.89, 8.616], [6.109, 1.888, 3.195], [1.898, 7.818, 5.899], [5.447, 5.291, 7.66], [9.038, 8.481, 13.875], [7.073, 5.861, 2.171], [4.291, 14.447, 5.87]]}}, "structure_relaxed_by_dft": {"cubic_cell_side_angstrom": 14.611, "positions_angstrom": {"Sb": [[12.599, 0.152, 7.202], [9.332, 6.926, 3.6], [4.598, 2.701, 6.819], [9.464, 8.456, 10.813], [8.06, 10.591, 0.713], [3.644, 14.317, 3.058], [11.467, 10.001, 13.941], [3.725, 12.838, 10.036], [3.649, 5.74, 9.5], [1.862, 0.071, 6.867], [0.582, 5.221, 6.034], [1.662, 5.554, 13.889], [8.736, 1.651, 6.569], [7.517, 13.71, 10.561], [13.331, 2.647, 13.638], [11.254, 10.552, 3.161], [13.663, 8.475, 5.613], [12.08, 4.044, 3.778], [7.331, 3.899, 9.544], [4.504, 7.978, 0.886], [4.36, 3.907, 2.433], [14.071, 7.463, 9.497], [0.097, 9.444, 1.666], [0.021, 0.325, 10.683], [0.846, 2.499, 2.81], [7.825, 5.157, 13.002], [2.376, 9.052, 12.446], [10.13, 14.007, 3.799], [5.703, 6.573, 4.16], [10.733, 1.801, 10.254], [0.176, 13.994, 14.377], [10.906, 10.385, 7.724]], "Se": [[1.539, 4.19, 8.908], [1.89, 12.78, 12.018], [4.856, 8.895, 3.314], [7.917, 2.8, 11.899], [13.652, 11.662, 0.687], [1.834, 12.042, 6.934], [6.61, 3.291, 5.121], [12.893, 13.984, 12.587], [2.811, 2.47, 0.937], [0.716, 10.835, 11.448], [1.09, 14.594, 3.479], [2.449, 6.506, 1.617], [4.839, 10.609, 11.37], [14.336, 10.465, 4.04], [9.984, 3.808, 8.841], [8.952, 3.367, 1.038], [7.733, 7.333, 5.596], [7.494, 10.978, 7.4], [7.664, 0.328, 14.117], [3.782, 11.43, 5.779], [12.041, 13.029, 5.289], [3.261, 11.756, 3.524], [2.625, 0.751, 9.299], [10.321, 12.018, 11.734], [6.402, 12.81, 8.313], [1.075, 1.851, 12.769], [8.038, 14.02, 5.346], [8.625, 9.992, 3.181], [12.126, 8.542, 1.543], [5.232, 14.291, 11.598], [3.025, 10.078, 0.149], [11.572, 10.513, 10.408], [13.19, 2.341, 9.61], [10.752, 4.952, 12.476], [2.811, 3.594, 4.53], [10.268, 11.961, 0.59], [10.203, 14.521, 8.364], [4.096, 6.841, 12.549], [10.99, 8.853, 5.219], [13.317, 1.136, 1.209], [3.401, 13.639, 0.441], [10.299, 5.063, 5.3], [5.297, 12.237, 0.469], [1.807, 8.163, 8.447], [10.15, 7.935, 8.319], [10.852, 4.553, 0.41], [6.588, 1.529, 8.425], [4.523, 3.56, 10.938], [0.246, 7.699, 13.248], [11.54, 7.047, 11.865], [13.532, 10.239, 7.646], [8.002, 11.375, 11.656], [7.497, 6.557, 10.861], [6.941, 13.621, 1.427], [13.993, 6.363, 3.881], [0.485, 5.336, 10.688], [13.693, 2.935, 5.45], [13.103, 6.169, 7.481], [13.803, 13.032, 8.704], [4.731, 9.396, 9.329], [14.031, 4.731, 0.466], [10.224, 1.942, 4.118], [9.66, 1.15, 0.303], [5.046, 4.642, 13.0], [6.918, 9.028, 8.71], [6.191, 2.06, 3.174], [1.753, 7.915, 6.123], [5.246, 5.467, 7.525], [9.212, 8.575, 14.092], [7.247, 5.995, 2.129], [4.299, 0.111, 5.979]]}}, "run_times": ["melt and quench on a learned NEP in LAMMPS, and an anneal on PET-MAD-S 1.6, 6 runs (97 to 103 atoms): 1,080 to 1,459 s each on 4 vCPUs (AMD EPYC).", "r²SCAN+rVV10 relaxation in VASP, 6 runs (97 to 103 atoms): 440 to 2,348 s each on 16 vCPUs (AMD EPYC, Intel Xeon).", "a step, with no result, 4 runs: 57 to 121 s each on 16 vCPUs (AMD EPYC, Intel Xeon).", "r²SCAN+rVV10 elastic constants in VASP, 6 runs (97 to 103 atoms): 780 to 1,307 s each on 16 vCPUs (AMD EPYC, Intel Xeon).", "HSE06 levels in VASP, 4 runs (97 to 103 atoms): 218 to 288 s each on 16 vCPUs (AMD EPYC, Intel Xeon).", "r²SCAN optical spectrum in VASP, 4 runs (97 to 103 atoms): 464 to 691 s each on 16 vCPUs (AMD EPYC, Intel Xeon)."]}